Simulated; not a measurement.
{"formula": "PbZr3O4F6", "space_group": "Fm-3m", "property": "band gap under pressure", "method": {"name": "r²SCAN, from cells of slightly less and more volume with the shape and atoms relaxed, at 0 K", "program": "dft", "known_error": "In our tests of r²SCAN on nine mostly stiff crystals without moments, the gap's dE/d ln V was on average 1.0 eV from the measured one and its dE/dP 7 meV per GPa, though a soft crystal's error per GPa can be many times that."}, "notes": ["The slopes leave out spin–orbit coupling, which can change them.", "The remaining notes are on the crystal's structure and ground state.", "The gap in r²SCAN is typically 20 to 30% too narrow, by our tests.", "With spin–orbit coupling a gap in r²SCAN is usually too narrow, so it needn't be nearer the real one than the gap without."], "caution": "Some of these results are doubtful; see the notes after them.", "structure": {"cell": {"a": 10.947}, "sites": [["Pb", "8c", 0.25, 0.25, 0.25], ["Zr", "24e", 0.2769, 0, 0], ["O", "32f", 0.3841, 0.3841, 0.3841], ["F", "48h", 0, 0.164, 0.164]], "relaxed_in": "r²SCAN", "starting_structure": "a calculated one from the Materials Project"}, "values": {"gap_slope_with_pressure_meV_per_GPa": -16.5, "gap_slope_with_log_volume_eV": 2.87, "least_direct_gap_slope_with_log_volume_eV": -0.04, "hydrostatic_bulk_modulus_GPa": 175}, "ground_state": {"method": "r²SCAN", "program": "dft", "energy_above_hull_meV_per_atom": 0, "band_gap_eV": 3.3, "band_gap_with_spin_orbit_eV": 3.06, "magnetic_order": "none"}, "notes_on_the_results": {"notes": ["With 2% less and more volume (steps of 0.02 in ln V), and the shape and atoms relaxed, the pressure changes by +3.65 and −3.34 GPa, which is a bulk modulus of 175 GPa.", "The r²SCAN gap changes by −61 meV when squeezed and by +54 meV when stretched, so dE/d ln V is 2.87 eV and dE/dP is −16.5 meV per GPa.", "The least direct gap changes by −1 meV when squeezed and by −2 meV when stretched, so its dE/d ln V is −0.04 eV and its dE/dP is 0.2 meV per GPa. The two sides differ, so that slope is rough.", "A slope of under 1 eV in the volume is within the method's error, so even its sign is unsure."]}, "run_times": {"this_property": ["r²SCAN relaxation in a fixed cell, 3 runs (28 atoms, 5×5×5 k-mesh): from 8 s (2 steps) to 14 s (4 steps) on 16 vCPUs (AMD EPYC), summing to 35 s.", "r²SCAN single point with band energies, 3 runs (28 atoms, 3×3×3 k-mesh, bands at 9 k-points): 16 to 17 s each on 4 vCPUs (AMD EPYC), summing to 49 s.", "Together these used 13 vCPU-minutes."]}}